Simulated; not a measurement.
{"formula": "Y2Si3O3N4", "space_group": "P-42_1m", "property": "relaxed structure and formation energy", "method": {"name": "r²SCAN", "program": "dft", "known_error": "On compounds other than oxides and halides in our tests, it missed measured formation enthalpies by 0.06 eV per atom and volumes by 1.6% on average. Its competing phases and elements may have used one too. Put on one zero, their energies agreed within 0.13 meV per atom in nine of ten, but about one magnetic run in fifty ended in another state."}, "notes": ["A learned potential took the relaxation's first steps, and DFT finished it. No distortion of lower symmetry was looked for, except any that an order of spins or orbitals brings, so the crystal may be unstable against one.", "The hull is built from a list of measured and predicted phases of these elements, in the same method. Most of those were relaxed by a learned potential and then loosely by DFT, which in a few left the potential's cell as it was.", "In our tests the cohesive energies of 22 transition metals missed by 0.4 eV per atom on average, and a compound carries its elements' errors in proportion.", "A label such as Si1 counts that element's sites, in the structure's order.", "Our list of phases has no other structure of this formula, so none was compared.", "The gap in r²SCAN is typically 20 to 30% too narrow, by our tests."], "structure": {"cell": {"a": 7.591, "c": 4.903}, "sites": [["Y", "4e", 0.1702, 0.6702, 0.4965], ["Si", "2a", 0, 0, 0], ["Si", "4e", 0.3551, 0.8551, 0.0549], ["O", "2c", 0, 0.5, 0.8165], ["O", "4e", 0.3688, 0.8688, 0.7218], ["N", "8f", 0.0766, 0.1677, 0.7928]], "relaxed_in": "r²SCAN", "before_relaxation": {"source": "a calculated one from the Materials Project", "space_group": "P-42_1m", "cell": {"a": 7.649, "c": 4.95}, "sites": [["Y", "4e", 0.1704, 0.6704, 0.4959], ["Si", "2a", 0, 0, 0], ["Si", "4e", 0.3547, 0.8547, 0.0547], ["O", "2c", 0, 0.5, 0.8159], ["O", "4e", 0.3685, 0.8685, 0.7214], ["N", "8f", 0.0771, 0.1674, 0.7929]]}}, "values": {"formation_energy_eV_per_atom": -2.336, "energy_above_hull_meV_per_atom": 26, "cohesive_energy_eV_per_atom": 6.5, "band_gap_eV": 3.28, "gap_is_direct": false, "least_direct_gap_eV": 3.94, "density_g_per_cm3": 4.3, "volume_Å3_per_atom": 11.77, "magnetic_order": "none", "dimensions_of_bonding": 3, "is_polar": false, "nearest_neighbours_Å": {"Si–O": 1.64, "Si–N": 1.69, "Y–N": 2.39}, "neighbours": {"Y": "4 N (2 at 2.39 and 2 at 2.67 Å) and 4 O (1 at 2.40, 1 at 2.41 and 2 at 2.54 Å)", "Si1": "4 N at 1.73 Å [SiN₄ tetrahedron]", "Si2": "2 O at 1.64 and 1.68 Å and 2 N at 1.69 Å [SiO₂N₂ tetrahedron, angles 101 to 118°]", "O1": "2 Si at 1.68 Å (136° apart) and 2 Y at 2.41 Å", "O2": "1 Si at 1.64 Å and 3 Y (1 at 2.40 and 2 at 2.54 Å)", "N": "2 Si at 1.69 and 1.73 Å (118° apart) and 2 Y at 2.39 and 2.67 Å"}, "shortest_distances_of_other_pairs_Å": {"Si–Si": 2.92, "Y–Si": 2.94, "Y–Y": 3.65}, "lowest_mixture_of_other_formulas": [{"formula": "Si3N4", "space_group": "P6_3/m", "share_of_atoms": 0.583, "formation_energy_eV_per_atom": -1.283, "structure_is_from": "the Materials Project"}, {"formula": "Y2O3", "space_group": "Ia-3", "share_of_atoms": 0.417, "formation_energy_eV_per_atom": -3.871, "structure_is_from": "the Materials Project"}], "energy_above_that_mixture_meV_per_atom": 26}, "notes_on_the_results": {"notes": ["Through its 4 O and 4 N, Y shares a face with 1 Y, edges with 4 Y and 3 Si, and corners with 7 Si. Through its 4 N, Si1 shares corners with 8 Y and 4 Si (Si–N–Si 118°). Through its 2 O and 2 N, Si2 shares edges with 3 Y, and corners with 3 Y and 3 Si (Si–N/O–Si 118 to 136°).", "The formation energy is relative to hcp Y (ferromagnetic in r²SCAN, unlike the real metal; the moments lower that metal by about 40 meV per Y atom), diamond Si, O₂ molecules and N₂ molecules.", "The relaxed crystal is itself among the listed phases, one from the Materials Project, and the Materials Project or the COD lists a sample in its space group.", "No moments survive from a start with parallel spins.", "The band gap is indirect, from Z to Γ. The least direct gap lies at Γ."]}, "run_times": {"relaxation_and_ground_state": ["The learned potential PET-MAD, first guess at the structure, which DFT may not use (24 atoms): 10 s on 4 vCPUs (AMD EPYC).", "r²SCAN single point, 2 runs (24 atoms): 14 s (45 k-points, spin-polarised) and 19 s (128 k-points) on 4 vCPUs (Intel Xeon 6975P-C).", "r²SCAN relaxation (24 atoms, 45 k-points, 5 steps): 11 s on 4 vCPUs (AMD EPYC 9R45).", "r²SCAN single point with band energies, 2 runs (24 atoms, 45 k-points): 32 s (bands at 13 k-points) and 33 s (bands at 43 k-points) on 4 vCPUs (Intel Xeon).", "Together these used 7.9 vCPU-minutes."]}}